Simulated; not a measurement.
{"formula": "KMgPuBr6", "space_group": "P-31c", "property": "magnetic ground state among collinear orders", "method": {"name": "r²SCAN+rVV10", "program": "dft", "known_error": "On compounds of Ce, Yb and the actinides in our tests, it told rightly whether a magnet has a net moment or is an antiferromagnet in 29 of 41, and gave moments to 30 of 43 that have no magnetic order."}, "notes": ["The moments are spins alone, and a site's is that within a sphere whose radius is about 0.4 of its atom's shortest bond.", "The values with spin–orbit coupling rest on a further run, with no atom moved and the spins started along c. All the others leave it out. A small change in an actinide's spin doesn't show that the coupling matters little.", "A partly filled 5f shell has several states in r²SCAN, and a calculation can end in one that is up to 0.1 eV per atom above the lowest, with another gap and another ranking of the magnetic orders.", "The moments on plutonium are the spins alone, without the orbital moment, which opposes the spin and is usually as large or larger. The real moments on plutonium, and their order, may be quite different, or they may vanish. With five 5f electrons plutonium's real moment is about 1 μB at most, and with six it is zero, so a larger spin here doesn't mean a larger real moment.", "r²SCAN puts the filled 5f levels of plutonium too high and the empty ones too low, so the real gap may be much wider than r²SCAN's, as it was by 1.5 to 2 eV in our tests of three dioxides.", "With spin–orbit coupling a gap in r²SCAN+rVV10 is usually too narrow, so it needn't be nearer the real one than the gap without."], "caution": "Some of these results are doubtful; see the notes after them.", "structure": {"cell": {"a": 7.203, "c": 13.642}, "sites": [["K", "2b", 0, 0, 0], ["Mg", "2c", "1/3", "2/3", 0.25], ["Pu", "2d", "2/3", "1/3", 0.25], ["Br", "12i", 0.0208, 0.3775, 0.1348]], "relaxed_in": "r²SCAN+rVV10", "starting_structure": "a calculated one from the Alexandria database"}, "values": {"magnetic_order": "ferromagnetic", "kind_of_order_is_decided_in_this_method": false, "net_moment_μB_per_formula_unit": 5.0, "magnetisation_T": 0.19, "site_moments_μB": {"Pu": 4.8}, "with_spin_orbit": {"sizes_of_spin_moments_μB": {"Pu": 4.64}, "net_spin_moment_μB_per_formula_unit": 4.86}, "without_it_on_the_same_k_points": {"sizes_of_spin_moments_μB": {"Pu": 4.8}, "net_spin_moment_μB_per_formula_unit": 5.0}, "list_of_orders_from_another_structure_or_filling": [{"order": "parallel spins", "energy_meV_per_magnetic_atom": 0}, {"order": "spins opposed in none of the Pu–Pu pairs at 7.20 Å and half at 7.98 Å", "energy_meV_per_magnetic_atom": 0.0}, {"order": "spins opposed in none of the Pu–Pu pairs at 7.20 Å and all at 7.98 Å", "energy_meV_per_magnetic_atom": 0.7}, {"order": "spins opposed in half of the Pu–Pu pairs at 7.20 Å and none at 7.98 Å", "energy_meV_per_magnetic_atom": 1.5}, {"order": "spins opposed in all of the Pu–Pu pairs at 7.20 Å and none at 7.98 Å", "energy_meV_per_magnetic_atom": 9.4}]}, "ground_state": {"method": "r²SCAN+rVV10", "program": "dft", "energy_above_hull_meV_per_atom": 45}, "notes_on_the_results": {"notes": ["By their coarse meshes of k-points, the list's energies can be several meV off.", "The runs in the list of orders had another structure, spin state or filling of the orbitals than the ground state, so their energies don't measure the coupling of its spins.", "The magnetic order is undecided, since the lowest states are too close to rank with confidence. One of them has opposed spins and no net moment, and the values are for another.", "This is the lowest state found from 15 collinear starts. The list's distances and energies, per Pu, are from rougher runs with fewer k-points, on one structure close to the final one. With the two compared states relaxed and with the full k-points, the best other state (spins opposed in half of the pairs at 7.20 Å and half at 7.98 Å) lies 0.1 meV per Pu higher. The list leaves out further states, from +1.6 up.", "Parallel spins gain 269 meV per Pu on leaving the crystal's symmetry, under which the electrons share a degenerate level's orbitals equally. That comes from filling some of those orbitals rather than others, together with the distortion, and mostly from the filling if the atoms hardly move.", "Spin–orbit coupling, which the search of orders leaves out, splits an f shell's levels by itself, so the real crystal may gain nothing by distorting.", "A distortion to a lower symmetry strains the crystal by up to 0.2% and shifts atoms by up to 0.02 Å, which is averaged out in the structure that is given."]}}